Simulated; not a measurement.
{"formula": "Ba6AuBi2I3", "space_group": "C2/m", "property": "electric field gradients and quadrupole couplings", "method": {"name": "r²SCAN+rVV10", "program": "dft", "known_error": "These runs use the DFT code's usual PAW data, as the ground state did."}, "notes": ["Spin–orbit coupling is left out, which can move the gradients at and beside Au, Bi and I. In our tests it moved some heavy elements' by next to nothing, and Bi's in Bi₂Se₃ by over half.", "The gradients are those of the magnetic state, whose order, uneven filling of the orbitals or slight distortion can give a site a gradient or an asymmetry that the structure's symmetry forbids. Where it makes a site's atoms differ, the largest is given. An NQR line leaves out the hyperfine field of that order, which would split it.", "The remaining notes are on the crystal's structure and ground state.", "The ground state's band edges weren't searched for again with spin–orbit coupling, so its gap with that may be too wide. The ground state's two gaps alone don't show whether spin–orbit coupling has inverted the bands.", "Without spin–orbit coupling, the gap in r²SCAN+rVV10 of a compound of Pb, Bi or Po can be far wider than the real one, as it is in PbTe and Bi₂Te₃.", "r²SCAN+rVV10 can choose the wrong magnetic order, or give one to a crystal that really has none."], "caution": "Some of these results are doubtful; see the notes after them.", "structure": {"cell": {"a": 21.787, "b": 5.016, "c": 10.098, "beta": 104.92}, "sites": [["Ba", "4i", 0.1501, 0, 0.0905], ["Ba", "4i", 0.1733, 0, 0.5709], ["Ba", "4i", 0.5004, 0, 0.7729], ["Au", "2a", 0, 0, 0], ["Bi", "4i", 0.338, 0, 0.669], ["I", "2c", 0, 0, 0.5], ["I", "4i", 0.3261, 0, 0.1618]], "relaxed_in": "r²SCAN+rVV10", "starting_structure": "a calculated one from the Alexandria database"}, "values": {"sites": {"Ba1": {"Vzz_1e21_V_per_m2": 5.32, "asymmetry": 0.53, "isotope": "137Ba", "quadrupole_coupling_size_MHz": 30.4, "highest_NQR_line_MHz": 15.9}, "Ba2": {"Vzz_1e21_V_per_m2": 3.24, "asymmetry": 0.3, "isotope": "137Ba", "quadrupole_coupling_size_MHz": 18.5, "highest_NQR_line_MHz": 9.39}, "Ba3": {"Vzz_1e21_V_per_m2": -3.26, "asymmetry": 0.3, "isotope": "137Ba", "quadrupole_coupling_size_MHz": 18.6, "highest_NQR_line_MHz": 9.44}, "Au": {"Vzz_1e21_V_per_m2": 46.3, "asymmetry": 0.13, "isotope": "197Au", "quadrupole_coupling_size_MHz": 613, "highest_NQR_line_MHz": 307}, "Bi": {"Vzz_1e21_V_per_m2": 9.47, "asymmetry": 0.03, "Vzz_axis": "at 70° to its shortest bond (to Ba)", "isotope": "209Bi", "quadrupole_coupling_size_MHz": 96.7, "highest_NQR_line_MHz": 16.1}, "I1": {"Vzz_1e21_V_per_m2": -4.82, "asymmetry": 0.36, "isotope": "127I", "quadrupole_coupling_size_MHz": 80.2, "highest_NQR_line_MHz": 23.5}, "I2": {"Vzz_1e21_V_per_m2": -2.22, "asymmetry": 0.84, "isotope": "127I", "quadrupole_coupling_size_MHz": 36.9, "highest_NQR_line_MHz": 10.0}}}, "ground_state": {"method": "r²SCAN+rVV10", "program": "dft", "energy_above_hull_meV_per_atom": 29, "magnetic_order": "antiferromagnetic"}, "notes_on_the_results": {"notes": ["The gradients are for atoms at rest. Vzz is the tensor's principal value of largest size. A coupling is the size of eQVzz/h, for the isotope's tabulated quadrupole moment Q (Stone, IAEA, INDC(NDS)-0833, 2021, and for Bi arXiv:2503.19488). A site's number counts its element's sites in the structure's order.", "By Löwdin's projections in the DFT code, Bi's p orbital along the axis of Vzz holds 1.34 electrons, and the two across it 1.33 each on average. These counts move charge from anions to cations, so they compare only between sites with like neighbours, and to about 0.03 electron. In our tests an imbalance of under 0.2 electron followed the gradient poorly.", "The gradient at Au is less sure than the known error says. Those of linear gold(I) were 11 to 38% too small, and those of square-planar gold(III) up to 1.9 mm/s off, most of all where the measured one is near zero.", "Where the asymmetry is near 1, Vzz's sign and axis say little."]}, "run_times": {"this_property": ["r²SCAN+rVV10 single point with electric field gradients (24 atoms, 210 k-points, spin-polarised): 2.7 min on 60 vCPUs (Intel Xeon).", "r²SCAN+rVV10 single point with electric field gradients on a coarser k-mesh as a check (24 atoms, 100 k-points, spin-polarised): 5.7 min on 16 vCPUs (Intel Xeon).", "r²SCAN+rVV10 single point (24 atoms, 96 k-points, spin-polarised): 4.6 min on 16 vCPUs (Intel Xeon).", "Together these used 5.4 vCPU-hours."]}}